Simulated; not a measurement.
{"formula": "La6PTe3S2", "space_group": "C2/m", "property": "optical response and colour of a metal", "method": {"name": "r²SCAN+rVV10", "program": "dft", "known_error": "In our tests on 21 metals, its reflectance near 633 nm missed the measured one by 4 percentage points in the median, but by 19 to 28 in copper, TiN and AuAl₂, and in an earlier test by 38 in VN."}, "notes": ["The spectrum is that of independent particles, without local fields or spin–orbit coupling. The free electrons' damping isn't calculated, but taken as 0.1 eV. The transitions between bands are smeared by 0.1 eV, and their lifetimes, which would smooth peaks and dips, are left out.", "A reflectance is a flat surface's at normal incidence, and the colour is that of its mirror reflection in daylight. They and ε are means over polarisations. The film is free-standing and has that mean ε, and the sunlight is AM1.5G. The sphere is far smaller than the wavelength, and a value for a range is a mean over photon energy. The dip is the lowest clear local minimum from 390 to 750 nm, and its place is only rough.", "r²SCAN+rVV10 misplaces the f levels of La, so the transitions from or to them are unreliable.", "The lowest plasmon is taken as the first energy at which ε₁ rises through zero with an ε₂ under 2, or under 5 if that zero is sharp. The strongest peak of energy loss can lie far higher."], "structure": {"cell": {"a": 7.481, "b": 12.963, "c": 7.767, "beta": 108.73}, "sites": [["La", "4i", 0.2602, 0, 0.7878], ["La", "8j", 0.2363, 0.1655, 0.2125], ["P", "2a", 0, 0, 0], ["Te", "2d", 0, 0.5, 0.5], ["Te", "4h", 0, 0.1668, 0.5], ["S", "4g", 0, 0.3333, 0]], "relaxed_in": "r²SCAN+rVV10", "starting_structure": "a calculated one from the Alexandria database"}, "values": {"unscreened_plasma_energy_of_free_electrons_eV": 2.58, "least_unscreened_plasma_energy_over_polarisations_eV": 1.76, "polarisation_of_plasmon_and_onset": "in the direction in which the crystal conducts best", "lowest_plasmon_eV": 1.88, "interband_onset_eV": null, "width_of_clear_window_above_plasmon_eV": 0.0, "reflectance_percent": {"450 nm": 22, "550 nm": 15, "633 nm": 14, "650 nm": 19}, "permittivity_at_633_nm": {"ε1": 1.0, "ε2": 2.4}, "dip_in_reflectance": {"wavelength_nm": 600, "reflectance_percent": 12}, "interband_ε2": {"0.5 eV": 80, "0.75 eV": 25, "1 eV": 22, "1.25 eV": 13, "1.5 eV": 5.3, "2 eV": 2.2, "3 eV": 4.9, "5 eV": 8.1}, "colour_CIELAB": {"L*": 46, "a*": -1, "b*": -12, "C*": 12}, "sunlight_absorbed_by_an_opaque_piece_percent": 55, "daylight_through_a_10_nm_film_percent": 75, "width_of_hyperbolic_range_eV": 0.26, "absorption_of_a_small_sphere_in_water_um2_per_um3": {"400 to 700 nm": 14, "700 to 1350 nm": 20}, "mean_interband_ε2_from_800_to_2500_nm": 25}, "ground_state": {"method": "r²SCAN+rVV10", "program": "dft", "energy_above_hull_meV_per_atom": 0, "magnetic_order": "none"}, "notes_on_the_results": {"notes": ["The free electrons' plasma energy is 2.58 eV (2.9 along b, 2.9 along a and 1.8 perpendicular to the ab plane). The plasmon is given for light polarised in the direction in which the crystal conducts best. That polarisation's ε₁ first rises through zero at 0.31 eV, but with an ε₂ of 43 that is too damped to count as a plasmon. The lowest zero that is sharp, or has little loss, is the plasmon at 1.88 eV.", "Up to 8 eV, the mean ε₂ of the transitions between bands has local peaks of 83 at 0.5 eV and 8.6 at 5.3 eV. For light polarised in the direction in which the crystal conducts best, the ε₂ of the transitions between bands is already over 1 at 0.3 eV, the lowest energy that is looked at, so no onset is given. It is over 1 at the plasmon, so no clear window, in which it would stay under 1, opens there.", "At 633 nm, depending on the polarisation, the reflectance runs from 12 to 20%, a contrast of 8 points.", "Between 0.5 and 5 eV, a small sphere of it in water absorbs with its most prominent peak at 1.64 eV, where its cross-section for each volume is 54 μm² per μm³ and ε is −3.1 + 2.5i for the polarisation that absorbs most. The sphere's plasmon needs ε₁ near −3.5 and a small ε₂.", "From 0.69 eV to 0.95 eV the crystal is hyperbolic: ε₁ is negative for one polarisation and positive for another, and in both larger in size than ε₂. The loss matters least at 0.88 eV, where ε is −30 + 19i along b and 33 + 19i perpendicular to the ab plane. Its lower end is set by the negative ε₁, and just beyond it ε is −55 + 55i along b. Its upper end is set by the positive ε₁, and just beyond it ε is 32 + 32i perpendicular to the ab plane."]}, "run_times": {"this_property": ["r²SCAN+rVV10 single point with independent-particle optics (12 atoms, 192 k-points, 169 empty bands, k·p interpolation between the k-points): 3.1 h on 16 vCPUs (AMD EPYC)."]}}